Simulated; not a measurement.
{"formula": "SrCaSb", "space_group": "I4/mmm", "property": "Seebeck coefficient against doping and temperature", "of": {"carriers": "electrons"}, "method": {"name": "Boltzmann equation at a constant relaxation time, on r²SCAN's bands with spin–orbit coupling and without rVV10", "program": "The DFT code and BoltzTraP2 26.3.1", "known_error": "In our tests on 18 doped crystals with gaps under 1 eV in r²SCAN, it missed 76 measured coefficients by 24 μV/K in the median, and nine in ten by under 100."}, "notes": ["BoltzTraP2 interpolated the bands from 128 k-points that symmetry leaves distinct, and misses further points near the edges by about 3 meV.", "The undoped values hang on the gap, and the coefficient above all on the assumption that electrons and holes have the same relaxation time.", "Each mass is that of one parabolic band with as many electrons and the same conductivity or Seebeck coefficient. Those are of the electrons alone, and count the undoped crystal's own among them.", "The values without an axis are for grains of all orientations side by side.", "While one sign of carrier conducts, the coefficient depends on how the relaxation time changes with energy, and not on its length. The second set of values has scattering in proportion to the density of states, which in doped crystals missed measurements by more, nearly always falling short, and sometimes had the wrong sign.", "The highest power factor is sought among the dopings of 10¹⁷ to 10²¹ per cm³ that give the coefficient the carriers' own sign, and leave the Fermi level within 0.5 eV of the gap.", "Doping only moves the Fermi level in the static crystal's bands, which is crude at 10²¹ per cm³. Phonon drag and polarons are left out, and whether the crystal can be so doped or so heated isn't calculated."], "caution": "Some of these results are doubtful; see the notes after them.", "values": {"net_doping_per_cm3": [1e+18, 1e+19, 1e+20, 1e+21], "seebeck_coefficient_microvolt_per_K": {"300 K": [-547, -374, -188, -50], "600 K": [-241, -290, -259, -91], "900 K": [-200, -208, -242, -125]}, "seebeck_coefficient_with_scattering_by_density_of_states_microvolt_per_K": {"300 K": [-472, -290, -142, -32], "600 K": [-303, -309, -218, -62], "900 K": [-229, -231, -224, -89]}, "seebeck_coefficient_by_axis_microvolt_per_K": {"a": {"300 K": [-549, -375, -188, -49], "600 K": [-241, -289, -258, -93], "900 K": [-196, -205, -242, -127]}, "c": {"300 K": [-539, -371, -188, -53], "600 K": [-242, -291, -261, -84], "900 K": [-216, -224, -246, -116]}}, "conductivity_over_relaxation_time_1e18_per_ohm_m_s": {"300 K": [0.047, 0.44, 4.2, 38], "600 K": [0.74, 0.91, 4.0, 36], "900 K": [3.2, 3.3, 5.2, 34]}, "conductivity_over_relaxation_time_by_axis_1e18_per_ohm_m_s": {"a": {"300 K": [0.057, 0.54, 5.2, 45], "600 K": [0.9, 1.1, 4.9, 44], "900 K": [3.9, 4.1, 6.4, 42]}, "c": {"300 K": [0.025, 0.24, 2.2, 23], "600 K": [0.41, 0.5, 2.2, 20], "900 K": [1.7, 1.8, 2.9, 19]}}, "undoped_seebeck_coefficient_microvolt_per_K": {"300 K": -356, "600 K": -233, "900 K": -198}, "undoped_seebeck_coefficient_with_scattering_by_density_of_states_microvolt_per_K": {"300 K": -533, "600 K": -301, "900 K": -228}, "undoped_seebeck_coefficient_by_axis_microvolt_per_K": {"a": {"300 K": -373, "600 K": -233, "900 K": -195}, "c": {"300 K": -288, "600 K": -234, "900 K": -216}}, "undoped_conductivity_over_relaxation_time_1e18_per_ohm_m_s": {"300 K": 0.013, "600 K": 0.72, "900 K": 3.2}, "undoped_conductivity_over_relaxation_time_by_axis_1e18_per_ohm_m_s": {"a": {"300 K": 0.015, "600 K": 0.89, "900 K": 3.9}, "c": {"300 K": 0.0074, "600 K": 0.4, "900 K": 1.7}}, "undoped_carriers_of_each_sign_per_cm3": {"300 K": 2.2e+17, "600 K": 1.4e+19, "900 K": 6.8e+19}, "fermi_level_above_the_conduction_band_bottom_eV": {"300 K": [-0.1, -0.04, 0.03, 0.2], "600 K": [-0.12, -0.1, -0.01, 0.19], "900 K": [-0.11, -0.11, -0.05, 0.17]}, "conductivity_mass_in_electron_masses": {"300 K": [0.64, 0.65, 0.67, 0.75], "600 K": [0.7, 0.71, 0.71, 0.78], "900 K": [0.76, 0.76, 0.76, 0.83]}, "seebeck_mass_in_electron_masses": {"300 K": [1.8, 1.8, 1.9, 1.7], "600 K": [1.8, 1.8, 1.8, 1.6], "900 K": [1.7, 1.7, 1.7, 1.6]}, "highest_power_factor_over_relaxation_time_1e10_W_per_m_K2_s": {"300 K": 16, "600 K": 36, "900 K": 56}, "doping_at_that_power_factor_per_cm3": {"300 K": 2e+20, "600 K": 4e+20, "900 K": 7e+20}, "seebeck_coefficient_at_that_power_factor_microvolt_per_K": {"300 K": -146, "600 K": -154, "900 K": -155}, "gap_of_these_bands_eV": 0.33}, "structure": {"cell": {"a": 4.866, "c": 17.274}, "sites": [["Sr", "4e", 0, 0, 0.1744], ["Ca", "4c", 0, 0.5, 0], ["Sb", "4e", 0, 0, 0.3692]], "relaxed_in": "r²SCAN+rVV10", "starting_structure": "a calculated one from the Alexandria database"}, "ground_state": {"method": "r²SCAN+rVV10", "program": "dft", "energy_above_hull_meV_per_atom": 0, "magnetic_order": "none"}, "notes_on_the_results": {"notes": ["The undoped crystal's own electrons and holes change the coefficient by 10 μV/K or more up to 10¹⁸ per cm³ at 300 K, up to 10¹⁹ at 600 K and up to 10²⁰ at 900 K, and the second set's often at heavier doping and lower temperature too. Those values hang on the gap, and on giving electrons and holes the same relaxation time. r²SCAN usually makes a gap too narrow. HSE06 gives these bands a gap of 0.59 eV.", "The bands have a gap of 0.33 eV, against a gap of 0.33 eV without spin–orbit coupling.", "Within 0.3 eV of their bottom, the conduction bands have minima at the zone-boundary point k = (0, 0, 1) (one valley), at the zone-boundary point k = (0.5, 0.5, 0.5) (2 valleys, 0.01 eV higher) and at the zone-boundary point k = (0.5, 0.5, 0) (2 valleys, 0.02 eV higher). Here k is in the reciprocal axes of the conventional cell. Valleys with a barrier of under 15 meV between them count as one.", "The remaining notes are on the crystal's structure and ground state.", "In r²SCAN+rVV10, a gap as narrow as this crystal's is often half the real one, or less."]}, "run_times": {"this_property": ["r²SCAN single point, 2 runs (6 atoms): 6 s (75 k-points) and 10 s (243 k-points) on 4 vCPUs (AMD EPYC).", "r²SCAN single point with band energies, 2 runs (6 atoms, 147 k-points): 8 s (bands at 23 k-points) and 16 s (bands at 62 k-points) on 4 vCPUs (AMD EPYC).", "r²SCAN+SOC single point with band energies, 3 runs (6 atoms, 100 k-points): from 10 s (bands at 30 k-points) to 16 s (bands at 75 k-points) on 16 vCPUs (AMD EPYC), summing to 40 s.", "BoltzTraP2, band interpolation and Boltzmann transport (6 atoms, 6 bands, 128 irreducible k-points): 3 s on 4 vCPUs (Intel Xeon).", "BoltzTraP2, band interpolation and search for valleys (6 atoms, 6 bands, 128 irreducible k-points): 2 s on 4 vCPUs (Intel Xeon).", "Together these used 14 vCPU-minutes."]}}